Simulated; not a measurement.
{"property": "migration barrier of a dopant or an impurity", "host": "In2O3", "host_structure": "bixbyite", "guest": "Cu", "defect": "interstitial Cu", "charge": 1, "unpaired_electrons": 0, "choice_of_charge": "A rough first look in r²SCAN tried the charges +2, +1 and 0, and set aside 0, for which it had no lowest form that held its carriers. This one was taken as the lowest of the rest over part of the gap. It needn't be the stable one at a given Fermi level.", "definition": "The highest point of the lowest path that was found on which the guest can travel without end in at least one direction, counted from the defect's lowest form (a form is a relaxed local minimum), at a fixed charge and spin. As for diffusion in equilibrium, the path needn't pass through that form, though a guest that starts there has to get out of it first. The guest may take a host atom's site while that atom stays beside it (within 3.3 Å for the lowest form, unless the path has a lower one, and about 4.7 Å on the way, or 0.3 Å more in the larger cell). It leaves out the energy to form the defect, and any trapping at others.", "method": "Plane-wave PAW DFT in our DFT code, on the host's r²SCAN lattice, with the supercell fixed and all atoms free. Forms were relaxed from many starts and joined by climbing-image elastic bands, in r²SCAN at 420 eV, in 80 sites with one mean-value k-point. The search then went on from its low forms and hops in 320 sites with one mean-value k-point. In all it took 103 relaxations and 42 bands in r²SCAN. r²SCAN's barrier is from single points on the deciding structures, at 520 eV with 2×2×2 k-points. HSE06's adds to each of those the change from r²SCAN to HSE06 in the 80-site cell, where both relaxed the forms and the bands. HSE06 had no search of its own. The barrier has no spin polarisation. Single points at 420 eV, with the searches' k-points, then tested the lowest form and the highest saddle against r²SCAN's triplet and, if that lay under 2.5 eV above, against a start with opposite spins. Warnings about magnetism can come from those. A charged cell has a uniform background, and no correction, which would nearly cancel in a barrier. There is no zero-point, thermal, spin–orbit or added dispersion term.", "known_errors": "Against measured barriers of interstitials, r²SCAN missed 13 in covalent semiconductors, mostly silicon, by 0.11 eV on average (at worst 0.75 too low); 5 of H, Li and He in TiO₂, SnO₂ and In₂O₃ by 0.42 eV on average (at worst 1.15 too low); and 10 loosely measured ones, most in nitrides, by 0.43 eV on average (at worst 1.15 too low). HSE06 did about as well. None was of a halogen or in HfO₂, ZrO₂ or Al₂O₃, and a measured barrier can include trapping or be along a harder direction. The search can miss a lower form or path. A second one, with other random starts and twice the effort, moved 3 of 97 barriers by over 0.1 eV. VASP, on the same structures, came within 0.02 eV of 18 r²SCAN barriers of closed-shell defects in hosts with a gap, on average, and 0.11 at worst.", "migration_barrier_eV": {"r2SCAN": 0.41, "HSE06": 0.3}, "r2SCAN_barrier_is_for_travel": "in all three dimensions", "directions": {"about": "These are r²SCAN's as relaxed, and those by extent count from form A. Directions and planes are in the conventional cell, and stand for their equivalents, which together may span more dimensions than one path does. All but the lowest had a lighter search, and so are upper bounds.", "r2SCAN_barriers_by_extent_of_travel_eV": {"in all three dimensions": 0.42}}, "path": {"about": "Structures and energies here are r²SCAN's as relaxed, before the final single points, and energies count from form A. A letter stands for all of a form's copies by symmetry, and a hop may be taken either way. Up to five of the lowest forms are listed, with those on the path. Other atoms than those named may lie well off their sites.", "forms": {"A": {"r2SCAN_energy_eV": 0.0, "is": "Cu between the sites. Nearest to the guest are 3 O at 1.86 to 2.09 Å."}, "B": {"r2SCAN_energy_eV": 0.19, "is": "Cu between the sites. Nearest to the guest are 3 O at 2.16 to 2.18 Å, 3 O at 2.41 to 2.44 Å and 4 In at 2.47 to 2.61 Å."}, "C": {"r2SCAN_energy_eV": 0.31, "is": "Cu between the sites. Nearest to the guest are 6 O at 2.25 Å and at least 6 In at 2.68 Å."}, "D": {"r2SCAN_energy_eV": 0.34, "is": "Cu between the sites. Nearest to the guest are 2 O at 1.76 to 1.77 Å."}}, "hops": [{"hop": 1, "between": ["A", "A"], "largest_moves": "Cu by 1.8 Å", "r2SCAN_energies_along_it_eV": [0.0, 0.19, 0.42, 0.2, 0.0], "is_the_highest": true}, {"hop": 2, "between": ["A", "A"], "largest_moves": "Cu by 1.8 Å", "r2SCAN_energies_along_it_eV": [0.0, 0.19, 0.2, 0.21, 0.11, 0.0]}], "a_sequence_of_hops_that_repeats": [1, 2], "at_the_highest_saddle": "Nearest to the guest are 2 O at 1.93 Å and 2 O at 2.22 Å."}, "r2SCAN_as_relaxed_by_sites_in_the_supercell_eV": {"80": 0.39, "320": 0.42, "80, for the larger cell's form and saddle": 0.39}, "structures": {"about": "The cells are the host's r²SCAN ones. The atoms are those within 4.5 Å of the guest, in Å from it, as r²SCAN relaxed them. The saddle needn't lie beside the lowest form.", "space_group": "Ia-3 (206)", "conventional_cell_ang": [[10.157, 0.0, 0.0], [0.0, 10.157, 0.0], [0.0, 0.0, 10.157]], "supercell_ang": [[-10.157, 10.157, 10.157], [10.157, -10.157, 10.157], [10.157, 10.157, -10.157]], "lowest_form": ["Cu 0.00 0.00 0.00", "O 1.57 -0.98 -0.20", "O -1.05 1.52 -0.40", "O -0.46 -0.88 1.84", "In 0.67 0.68 -2.19", "In -2.24 0.56 1.19", "In 0.52 -2.58 0.82", "O 1.83 1.91 -0.87", "In 0.47 2.73 0.76", "O -0.80 -0.88 -2.79", "O 1.88 1.47 1.92", "O -0.90 1.90 2.33", "In 3.08 0.51 0.42", "O -3.18 -0.47 -0.42", "In 0.48 0.49 3.30", "O -0.83 -3.17 -0.81", "In -2.35 -2.02 -1.77", "O 2.02 -0.53 -3.17", "In 2.71 -2.10 -1.76", "O -0.54 1.92 -3.31", "In -1.74 3.08 -1.82", "O -3.27 -0.93 2.36", "O 1.93 -3.69 -0.44", "In -1.71 -2.06 3.30", "O -0.95 -3.66 1.98", "O -0.49 4.22 -0.39", "O 4.23 -0.93 -0.83", "O 1.86 -3.23 2.37"], "highest_saddle": ["Cu 0.00 0.00 0.00", "O -1.00 1.18 -1.16", "O 1.00 1.18 1.16", "O 1.42 -1.21 -1.19", "O -1.42 -1.21 1.19", "In 0.00 -2.56 0.00", "O 1.36 -1.66 1.57", "O -1.36 -1.66 -1.57", "In -0.04 -0.29 -2.67", "In 0.04 -0.29 2.67", "In -2.66 -0.28 -0.36", "In 2.66 -0.28 0.36", "In 0.00 2.78 0.00", "O -3.67 0.72 1.19", "O 3.67 0.72 -1.19", "O -1.33 1.17 3.51", "O 1.33 1.17 -3.51", "O -1.34 3.43 1.58", "O 1.34 3.43 -1.58", "In -2.22 2.33 -2.56", "In 2.22 2.33 2.56", "O -1.45 0.74 -3.90", "O 1.45 0.74 3.90", "O -3.75 1.18 -1.58", "O 3.75 1.18 1.58", "O 0.99 -4.00 -1.13", "O -0.98 -4.00 1.13", "O -1.44 3.91 -1.21", "O 1.44 3.91 1.21", "In 2.21 -2.80 -2.56", "In -2.21 -2.80 2.56", "O 0.98 -1.61 -3.99", "O -0.98 -1.61 3.99", "In -2.87 2.29 2.54", "In 2.87 2.29 -2.54"]}, "warnings_in_any_run_including_those_set_aside": {"cutoff_below_recommended": "The cutoff of 420 eV is below the recommended 500 eV.", "neb_end_point": "The last end point is at least 0.312 eV higher than another geometry on the same side of the energy maximum, so the barrier from this end point is underestimated.", "lost_moment": "An atom or the cell lost its initial magnetic moment."}, "run_times": ["a first look at one charge, with several r²SCAN relaxations side by side, in our DFT code (81 atoms): 203 s on 16 vCPUs (AMD EPYC).", "a stretch of the search, which is many r²SCAN relaxations and elastic bands, in our DFT code, 2 runs (81 atoms): 405 to 2,759 s each on 16 vCPUs (AMD EPYC).", "r²SCAN single point, in our DFT code, 2 runs (81 atoms): 18 to 20 s each on 16 vCPUs (AMD EPYC).", "a stretch of the search, which is many r²SCAN relaxations and elastic bands, in our DFT code (321 atoms): 3,260 s on 32 vCPUs (AMD EPYC).", "r²SCAN single point, at the higher cutoff and on the finer mesh, in our DFT code, 4 runs (321 atoms): 558 to 610 s each on 16 vCPUs (AMD EPYC).", "relaxations in r²SCAN and then in HSE06, in our DFT code, 2 runs (81 atoms): 66 to 108 s each on 16 vCPUs (AMD EPYC).", "elastic bands in r²SCAN and then in HSE06, with their ends' relaxations, in our DFT code, 2 runs (81 atoms): 266 to 291 s each on 16 vCPUs (AMD EPYC).", "HSE06 single point, in our DFT code (81 atoms): 43 s on 16 vCPUs (AMD EPYC).", "r²SCAN single points that test a closed shell against spin-polarised states, in our DFT code (321 atoms): 726 s on 32 vCPUs (AMD EPYC).", "r²SCAN and HSE06 single points that test a closed shell against spin-polarised states, in our DFT code, 2 runs (81 atoms): 339 to 354 s each on 16 vCPUs (AMD EPYC)."]}